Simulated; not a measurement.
{"formula": "Eu2BiVO6", "space_group": "Cmc2_1", "property": "relaxed structure and formation energy", "method": {"name": "r²SCAN", "program": "dft", "known_error": "On oxides and halides in our tests, it missed measured formation enthalpies by 0.07 eV per atom and volumes by 1% on average. Its competing phases and elements may have used any of our builds. Put on one zero, their energies agreed within 0.13 meV per atom in nine of ten, but about one magnetic run in fifty ended in another state."}, "notes": ["A learned potential took the relaxation's first steps, and DFT finished it. No distortion of lower symmetry was looked for, except any that an order of spins or orbitals brings, so the crystal may be unstable against one.", "The values with spin–orbit coupling rest on a further run, with no atom moved and the spins started along c. All the others leave it out. In our tests on four compounds of Pb, formation energies lay 0.12 eV per atom below measured enthalpies on average without the coupling, and 0.03 below with it.", "The hull is built from a list of measured and predicted phases of these elements, in the same method. Most of those were relaxed by a learned potential and then loosely by DFT, which in a few left the potential's cell as it was.", "In our tests the cohesive energies of 22 transition metals missed by 0.4 eV per atom on average, and a compound carries its elements' errors in proportion.", "Without spin–orbit coupling, which lowers free atoms of Tl, Pb, Bi and Po, the cohesive energy is too high.", "A label such as O1 counts that element's sites, in the structure's order.", "Our list of phases has no other structure of this formula, so none was compared.", "r²SCAN can make the volume of a compound of divalent Eu 5% too small.", "r²SCAN can choose the wrong magnetic order, or give one to a crystal that really has none."], "values": {"formation_energy_eV_per_atom": -2.682, "energy_above_hull_meV_per_atom": 52, "cohesive_energy_eV_per_atom": 5.52, "band_gap_eV": 0.13, "gap_is_direct": false, "least_direct_gap_eV": 0.2, "density_g_per_cm3": 7.0, "volume_Å3_per_atom": 15.66, "magnetic_order": "ferromagnetic", "kind_of_order_is_decided_in_this_method": true, "net_moment_μB_per_formula_unit": 14.0, "formation_energy_with_spin_orbit_eV_per_atom": -2.643, "band_gap_with_spin_orbit_eV": 0.13, "dimensions_of_bonding": 3, "is_polar": true, "nearest_neighbours_Å": {"V–O": 1.74, "Bi–O": 2.22, "Eu–O": 2.42}, "neighbours": {"Eu": "7 O at 2.42 to 2.78 Å", "Bi": "7 O (4 at 2.22 to 2.24 and 3 at 2.96 to 3.04 Å)", "V": "4 O (3 at 1.74 and 1 at 1.76 Å) [VO₄ tetrahedron, angles 104 to 115°]", "O1": "1 V at 1.76 Å and 4 Eu (2 at 2.67 and 2 at 2.78 Å)", "O2": "1 V at 1.74 Å and 2 Eu at 2.45 Å", "O3": "2 Bi at 2.22 and 2.24 Å and 2 Eu at 2.42 and 2.43 Å", "O4": "1 V at 1.74 Å, 2 Eu at 2.43 and 2.53 Å and 1 Bi at 2.96 Å"}, "shortest_distances_of_other_pairs_Å": {"Eu–V": 3.25, "Bi–Bi": 3.54, "Eu–Eu": 3.55, "Bi–V": 3.64, "Eu–Bi": 3.69}, "lowest_mixture_of_other_formulas": [{"formula": "Eu2VO5", "space_group": "C2/c", "share_of_atoms": 0.8, "formation_energy_eV_per_atom": -3.15, "structure_is_by_analogy": true}, {"formula": "Bi2O3", "space_group": "P2_1/c", "share_of_atoms": 0.167, "formation_energy_eV_per_atom": -1.284, "structure_is_from": "the Materials Project"}, {"formula": "Bi", "share_of_atoms": 0.033}], "energy_above_that_mixture_meV_per_atom": 52}, "structure": {"cell": {"a": 9.21, "b": 12.011, "c": 5.661}, "sites": [["Eu", "8b", 0.1929, 0.1088, 0], ["Bi", "4a", 0, 0.4112, 0.0212], ["V", "4a", 0, 0.1859, 0.4511], ["O", "4a", 0, 0.0508, 0.3306], ["O", "4a", 0, 0.1904, 0.7586], ["O", "8b", 0.1471, 0.4942, 0.7592], ["O", "8b", 0.1528, 0.2488, 0.3272]], "relaxed_in": "r²SCAN", "before_relaxation": {"source": "a guess, made by putting other elements into another crystal's structure, and relaxing or resizing it with learned potentials", "space_group": "Cmc2_1", "cell": {"a": 9.213, "b": 12.008, "c": 5.625}, "sites": [["Eu", "8b", 0.1931, 0.1093, 0], ["Bi", "4a", 0, 0.4095, 0.0212], ["V", "4a", 0, 0.1855, 0.4529], ["O", "4a", 0, 0.0517, 0.3123], ["O", "4a", 0, 0.1949, 0.7665], ["O", "8b", 0.1484, 0.4942, 0.76], ["O", "8b", 0.1562, 0.2473, 0.3273]]}}, "notes_on_the_results": {"notes": ["Through its 7 O, Eu shares a face with 1 Eu, edges with 2 Eu, 3 Bi and 1 V, and corners with 4 Eu, 1 Bi and 3 V. Through its 7 O, Bi shares edges with 6 Eu, 2 Bi and 1 V, and corners with 2 Eu and 1 V. Through its 4 O, V shares edges with 2 Eu and 1 Bi, and corners with 6 Eu and 1 Bi.", "The formation energy is relative to distorted bcc Eu (antiferromagnetic in r²SCAN), rhombohedral Bi, bcc V and O₂ molecules.", "The relaxed crystal is itself among the listed phases, one built by analogy.", "The band gap is indirect, from the zone-boundary point k = (0, 1, 0) to Γ. Both edges of the gap belong to the majority spin. The least direct gap within one spin lies at the zone-boundary point k = (0, 1, 0). r²SCAN puts europium's filled 4f states too high, so the real gap may be much wider than r²SCAN's. Here k is in the reciprocal axes of the conventional cell.", "Spin–orbit coupling changes the gap by at most a third, and on average narrows the direct gaps by under a third of the least one, so the bands are taken not to be inverted by it."]}, "run_times": {"relaxation_and_ground_state": ["The learned potential PET-OMat, first guess at the structure, which DFT may not use (20 atoms): 8 s on 4 vCPUs (AMD EPYC).", "r²SCAN single point, 3 runs (20 atoms, spin-polarised): from 51 s (48 k-points, light settings) to 2.3 min (36 k-points) on 4 vCPUs (Intel Xeon), summing to 4.2 min.", "r²SCAN single point, 10 runs (spin-polarised): from 8 s (20 atoms, 48 k-points, light settings) to 39 s (20 atoms, 120 k-points) on 16 vCPUs, summing to 4.2 min.", "r²SCAN relaxation (20 atoms, 120 k-points, spin-polarised, 7 steps): 85 s on 16 vCPUs (AMD EPYC).", "r²SCAN single point (20 atoms, 48 k-points, spin-polarised, light settings): 3.9 min on 4 vCPUs (Intel Xeon).", "r²SCAN single point (40 atoms, 24 k-points, spin-polarised, light settings): 47 s on 16 vCPUs (AMD EPYC).", "r²SCAN single point with band energies, 3 runs (20 atoms, spin-polarised): from 29 s (48 k-points, bands at 15 k-points) to 42 s (120 k-points, bands at 92 k-points) on 16 vCPUs, summing to 1.9 min.", "r²SCAN+SOC single point with band energies, 2 runs (20 atoms, 48 k-points): 27 s (bands at 15 k-points) and 57 s (with a search for the band edges over many further k-points) on 16 vCPUs.", "Together these used 3.1 vCPU-hours."]}}